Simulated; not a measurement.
{"fragment": "CH2NC", "formula": "C2H2N", "face": "Ni(111)", "about": "Part of a network of reactions for the thermal atomic layer deposition of Ni on itself. The slab was cut from the crystal at rev-vdW-DF2's lattice (a = 3.497 Å), and is 6.1 Å thick, with its lowest 50% of atoms held. It's a magnet in rev-vdW-DF2, with up to 0.7 μB on an atom, and the learned potentials that proposed its structures take no spin. In rev-vdW-DF2's tests of this slab with Cl, CO and an adatom, a finer k-mesh than the energies' moved an energy of adsorption by up to 0.01 eV (0.8%), a wider cell (where the site was the same) by 0.007 eV (0.4%), and more held layers by 0.01 eV (0.6%), where the percentages are of those energies' mean size. r²SCAN+rVV10 makes the clean slab a stronger magnet than rev-vdW-DF2 does (0.81 μB an atom against 0.65), and can stand apart on it: counted from CH₄ and H₂, it puts a C atom 0.48 eV higher, against at most 0.13 on the pure metals without spin.", "method": "Plane-wave PAW DFT. rev-vdW-DF2 made the structures and vibrations, from starts that learned potentials proposed, and r²SCAN+rVV10, optB88-vdW and RPBE are single points on those structures. optB88-vdW is close kin to rev-vdW-DF2, so their agreement shows little, and RPBE has no dispersion, so it binds large fragments too weakly. A star marks what is adsorbed. Each fragment is alone in its cell on a clean face, where a film that grows is crowded and rough. Energies are electronic, with no zero-point energy unless they say so. The slab is Ni64, with its lowest 32 atoms held, in a cell of 0.85 nm² by 22.5 Å, with a dipole correction. Its k-mesh is 2×2 shifted for structures and 3×3 shifted for energies, which are extrapolated from a Gaussian smearing of 0.2 eV. Each energy had a search for lower electronic states. rev-vdW-DF2's also tested for a magnet, and the other methods have spin only where it found one. Free molecules and solids were relaxed in rev-vdW-DF2 too, in cells and meshes of their own, and each method has one cutoff for them and the slab. Atoms count as bonded within 1.22 times the sum of their covalent radii plus 0.1 Å, and hollows of different stacking aren't told apart. Wavenumbers are with the slab held still, so by the reduced mass the stretch of a bond to one of its atoms is too low, by up to about half where that atom is much the lighter.", "search": "The learned potential PET-MAD relaxed 112 starts, which were made by docking it at random sites. It then tried 64 changes to the lowest. Another learned potential relaxed 144 more starts. DFT relaxed 5 of the proposed structures.", "known_errors": ["Against 9 binding energies of H, O and small molecules on Ru, Rh and Ir, derived from measurements, the mean absolute error was 0.33 eV (29% of the mean size) in rev-vdW-DF2, 0.49 (43%) in r²SCAN+rVV10, 0.33 (29%) in optB88-vdW and 0.29 (25%) in RPBE. In rev-vdW-DF2, all of them were too strong. RPBE's error is mostly that of NH₃ and two alkanes, which it binds too weakly or not at all. In rev-vdW-DF2, 7 differences between them of over 0.2 eV (0.61 on average) were 25% off, and 100% had the right sign. So rev-vdW-DF2 missed our pass mark (0.2 eV and 25%, with differences under 50% off and 85% right in sign). Trends between faces are barely tested. No measured case had a halogen, a precursor or a large ligand, or was on Mo or a compound.", "A random 75 early fragments were searched again, about three times as hard and from another seed. In rev-vdW-DF2 that found a state over 0.1 eV lower (3% of a mean formation energy) in 6 of them, by at most 0.8 eV. The larger ones among them had had about 50 to 65 starts on PET-MAD, where later ones have 112."], "first_starts_that_became_something_else_on_PET-MAD": {"cyclo[CCH2N]*": 2}, "formation_energy_eV": {"reaction": "2 CH4(g) + NH3(g) → CH2NC* + 4.5 H2(g)", "rev-vdW-DF2": 3.12, "r²SCAN+rVV10": 3.71, "optB88-vdW": 3.07, "RPBE": 3.94, "range": "0.87 eV, 25% of their mean size (0.64 eV without RPBE)", "signs": "agree"}, "in_rev-vdW-DF2": {"bonded": "C to 3 Ni", "bonds_to_the_slab_Å": {"C1–Ni(s)": [1.87, 1.87, 1.9]}, "own_bonds_Å": {"C1–N2": 1.31, "N2–C3": 1.28, "C3–H4": 1.09, "C3–H5": 1.1}, "bader_charge_e": -0.29, "bader_charges_e": {"C1": 0.18, "N2": -1.26, "C3": 0.66, "H4": 0.06, "H5": 0.06}, "work_function_eV": {"clean": 5.33, "with_it": 4.61}, "d_band_centre_of_the_bonded_atoms_when_clean_eV": -1.46, "moment_of_the_cell_μB": {"clean": 41.45, "with_it": 39.94}, "largest_move_of_a_slab_atom_Å": 0.09, "wavenumbers_cm-1": "47 84 140 211 335 356 441 642 936 1134 1178 1462 1583 2958 3097", "poses_and_their_eV_above_it_on_the_structures_mesh": [["C to 3 Ni", 0.0], ["C to 3 Ni", 0.02], ["C to 3 Ni; N to 1 Ni; C to 1 Ni", 0.1], ["C to 3 Ni; N to 1 Ni; C to 1 Ni", 0.11]], "structure_Å": "C1 0.00 0.00 1.29; N2 -0.05 -0.04 2.59; C3 0.63 0.51 3.53; H4 0.36 0.30 4.57; H5 1.47 1.18 3.31; Ni(s) 0.03 -1.43 0.09; Ni(s) -1.22 0.73 0.08; Ni(s) 1.27 0.72 0.06"}, "run_times": ["a search for a fragment's poses with the learned potential PET-MAD (69 atoms): 616 s on 16 vCPUs (Intel Xeon).", "relaxations with a learned potential, and not DFT (69 atoms): 17 s on one shared H100.", "rev-vdW-DF2 relaxation of a slab, 6 runs (64 to 69 atoms): 78 to 339 s each on 16 vCPUs (AMD EPYC, Intel Xeon).", "rev-vdW-DF2 single point on a slab, with a search for lower electronic states, 3 runs (64 to 69 atoms): 145 to 217 s each on 16 vCPUs (AMD EPYC, Intel Xeon).", "r²SCAN+rVV10 single point on a slab, with a search for lower electronic states, 2 runs (64 to 69 atoms): 550 to 791 s each on 16 vCPUs (Intel Xeon).", "optB88-vdW single point on a slab, with a search for lower electronic states, 2 runs (64 to 69 atoms): 158 to 160 s each on 16 vCPUs (AMD EPYC).", "RPBE single point on a slab, with a search for lower electronic states, 2 runs (64 to 69 atoms): 208 to 316 s each on 16 vCPUs (AMD EPYC, Intel Xeon).", "rev-vdW-DF2 force constants of an adsorbate by finite differences in the DFT code (69 atoms): 1,775 s on 16 vCPUs (Intel Xeon)."]}